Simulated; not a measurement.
{"material": "amorphous Ti₀.₈Ho₀.₂O₁.₉ on Si", "family": "amorphous insulators on silicon, germanium and other cubic channels", "design": {"channel": "Si", "host": "Ti", "guest": "Ho", "share": 0.2, "nitrogen": 0}, "what": "one cell of amorphous Ti₀.₈Ho₀.₂O₁.₉", "formula": "Ho8Ti32O76", "method": "Quenched from the melt with the learned potential PET-MAD, which also gave the vibrations, and relaxed with its cell in r²SCAN (our DFT code). The gap with vibrations is from one snapshot, so its difference from the gap at rest is noisy. A gap is at Γ. It passes over one filled level for every 20 anions, and up to as many empty ones that are spread over fewer than ten atoms. The number of empty levels that are passed over is 1 in r²SCAN, 1 in HSE06, and in dielectric-dependent PBE0 1 at rest and 3 in the snapshot. So those four gaps may not all end on the same level. With 1 empty level passed over in each, and the same filled ones, the gaps would be 3.36, 4.57, 5.14 and 4.89 eV. Our DFT code is version 0.2.0, and VASP is version 6.6.1, in our patched build r10. PET-MAD gives forces in two ways, as the gradient of its energy and by a quicker direct prediction, which needn't agree with it. This cell was quenched with the gradient, and the glasses in the method's own check against measurements with the direct forces. The optical permittivity is from r²SCAN in VASP.", "check_against_measurements": {"summary": "This method failed its check, against internal photoemission from one group on 12 channels and photoemission from seven groups on silicon. Between channels, a change in the insulator's conduction edge over the channel's valence edge was 0.68 eV off (root mean square), where 0.5 was allowed and predicting no change gives 0.70. A change of insulator was 0.69 eV off for electrons, against 0.64, and 0.87 for holes, against 0.92. Without silica, both were about twice as far off as predicting no change. Against internal photoemission, the conduction edges of insulators other than silica lay 0.5 eV too low on silicon, on average, and 0.5 eV too high on germanium. Barriers for holes were 0.7 eV too high on average, and Al₂O₃'s and HfO₂'s on silicon 0.9 to 2.3 eV too high. Nine of the alloy channels weren't compared, SiGe among them. The channel's gap, which the barrier for electrons subtracts, is unchecked, as are the density, the permittivity and the bonds.", "properties": {}}, "known_limit": "Where our DFT code holds a lanthanide's 4f shell in the core, it uses pslibrary's PAW files with an added f projector. That projector was set by agreement with VASP, so a repeat in VASP isn't wholly independent.", "caveats": ["The learned potential treated Ho as Y. DFT has Ho with its 4f shell in the core, so the edges leave out any 4f levels.", "By our own rule, a cell is partly crystallised if its cations' strongest Bragg peak is over half a perfect crystal's. Glassy ones have 0.15 to 0.4 of it, and some lie between.", "The hybrid's gaps of these glasses can miss those of real films by about 2 eV either way. Silica's is 9.9 eV against a measured 8.9 (Afanas'ev and Stesmans, 2000)."], "quench_ps": 14.4, "partly_crystallised": false, "density_g_cm3": 4.289, "optical_permittivity_zz": 4.365, "gap_ev": {"r2scan": 3.359, "hse06": 4.571, "dielectric_dependent_pbe0": 5.137, "dielectric_dependent_pbe0_with_vibrations": 5.053}, "cations": {"Ho": {"anions_around": 7.25, "median_bond_angstrom": 2.336}, "Ti": {"anions_around": 5.312, "median_bond_angstrom": 1.912}}, "largest_force_left_ev_angstrom": 0.055, "structure_from_learned_potential": {"lattice_angstrom": [[11.677, 0.0, 0.0], [0.0, 11.677, 0.0], [0.0, 0.0, 11.677]], "sites_fractional": [["O", 0.2407, 0.4087, 0.2543], ["O", 0.0273, 0.0759, 0.4381], ["O", 0.4762, 0.3852, 0.8588], ["O", 0.0007, 0.5439, 0.4789], ["Ti", 0.1697, 0.0272, 0.7369], ["O", 0.3508, 0.0441, 0.7642], ["O", 0.3628, 0.988, 0.4328], ["Ti", 0.967, 0.0295, 0.29], ["Ti", 0.8287, 0.464, 0.9093], ["Ti", 0.9741, 0.7638, 0.2027], ["O", 0.8522, 0.6115, 0.9441], ["Ho", 0.2154, 0.3468, 0.5895], ["Ti", 0.203, 0.0593, 0.4403], ["O", 0.5846, 0.438, 0.479], ["Ti", 0.9329, 0.2036, 0.4852], ["O", 0.0076, 0.4191, 0.215], ["Ti", 0.9415, 0.4765, 0.3344], ["Ti", 0.7717, 0.1563, 0.9645], ["Ti", 0.1079, 0.5064, 0.8451], ["Ti", 0.1274, 0.6537, 0.5265], ["O", 0.6953, 0.4528, 0.8305], ["O", 0.5567, 0.8386, 0.2452], ["O", 0.8165, 0.3661, 0.619], ["O", 0.7585, 0.0145, 0.9282], ["Ti", 0.1814, 0.0664, 0.1278], ["Ti", 0.7305, 0.2024, 0.6341], ["O", 0.6283, 0.6324, 0.3069], ["O", 0.8083, 0.0118, 0.2802], ["O", 0.4503, 0.5385, 0.3159], ["O", 0.2253, 0.9099, 0.0857], ["O", 0.878, 0.1354, 0.6345], ["Ho", 0.3442, 0.2247, 0.8594], ["O", 0.9381, 0.3561, 0.4395], ["O", 0.7796, 0.86, 0.6109], ["O", 0.9288, 0.8061, 0.0554], ["O", 0.1072, 0.7015, 0.1601], ["Ti", 0.9551, 0.4391, 0.5962], ["Ti", 0.3164, 0.4718, 0.3666], ["O", 0.2054, 0.0592, 0.2776], ["O", 0.7764, 0.4904, 0.3335], ["O", 0.6327, 0.2655, 0.9906], ["O", 0.2833, 0.0847, 0.9864], ["O", 0.4608, 0.7447, 0.4616], ["O", 0.788, 0.797, 0.2839], ["O", 0.2236, 0.5175, 0.4854], ["Ti", 0.5219, 0.7611, 0.8262], ["O", 0.3868, 0.7516, 0.7434], ["O", 0.9514, 0.4112, 0.834], ["O", 0.1559, 0.234, 0.1128], ["O", 0.6547, 0.3095, 0.2797], ["O", 0.2225, 0.1949, 0.4813], ["O", 0.7553, 0.6679, 0.512], ["Ti", 0.6066, 0.468, 0.3263], ["Ti", 0.3041, 0.9302, 0.946], ["O", 0.081, 0.6624, 0.8786], ["O", 0.8702, 0.5709, 0.6758], ["Ti", 0.2186, 0.383, 0.0973], ["O", 0.9248, 0.1874, 0.9597], ["O", 0.3776, 0.3074, 0.6702], ["O", 0.5238, 0.1592, 0.8309], ["O", 0.3515, 0.7317, 0.2277], ["Ho", 0.4488, 0.506, 0.0031], ["Ti", 0.5084, 0.0211, 0.4623], ["O", 0.4925, 0.9356, 0.6105], ["Ho", 0.8203, 0.9759, 0.7544], ["O", 0.3441, 0.3391, 0.0266], ["O", 0.6253, 0.8802, 0.7669], ["O", 0.1761, 0.1921, 0.7657], ["O", 0.7628, 0.2231, 0.8093], ["O", 0.372, 0.3545, 0.4503], ["O", 0.098, 0.4731, 0.6855], ["O", 0.66, 0.0744, 0.674], ["O", 0.0307, 0.2846, 0.6012], ["O", 0.7634, 0.1903, 0.4665], ["Ti", 0.7758, 0.6592, 0.3575], ["Ti", 0.2473, 0.7085, 0.8122], ["Ti", 0.7379, 0.165, 0.3058], ["Ti", 0.6758, 0.9101, 0.307], ["O", 0.2018, 0.746, 0.4406], ["O", 0.2858, 0.557, 0.0843], ["Ho", 0.983, 0.2197, 0.7809], ["Ti", 0.4801, 0.7132, 0.3155], ["O", 0.6309, 0.8994, 0.4553], ["Ho", 0.3236, 0.8281, 0.5642], ["O", 0.0178, 0.0284, 0.7688], ["Ti", 0.8723, 0.7246, 0.6316], ["O", 0.02, 0.0629, 0.1449], ["O", 0.6006, 0.6874, 0.6833], ["O", 0.1223, 0.4179, 0.9703], ["Ho", 0.9654, 0.2574, 0.1291], ["Ti", 0.4815, 0.3107, 0.5559], ["O", 0.2015, 0.8926, 0.83], ["Ti", 0.6022, 0.3079, 0.8327], ["O", 0.995, 0.7517, 0.5584], ["O", 0.5372, 0.6552, 0.9274], ["O", 0.606, 0.0673, 0.3248], ["O", 0.5822, 0.4581, 0.1378], ["O", 0.194, 0.71, 0.6605], ["O", 0.1927, 0.9784, 0.589], ["O", 0.2612, 0.5522, 0.8308], ["Ti", 0.6828, 0.3403, 0.1182], ["O", 0.8916, 0.7963, 0.7882], ["O", 0.5125, 0.1659, 0.5155], ["O", 0.9077, 0.1943, 0.3088], ["Ti", 0.6267, 0.8247, 0.6083], ["Ti", 0.9421, 0.7324, 0.9206], ["Ho", 0.6892, 0.509, 0.6378], ["O", 0.3067, 0.7527, 0.9614], ["O", 0.7684, 0.1887, 0.137], ["O", 0.8179, 0.396, 0.0542], ["Ti", 0.2549, 0.7096, 0.1112], ["O", 0.0111, 0.8814, 0.2947], ["O", 0.6085, 0.3201, 0.6658], ["O", 0.4644, 0.9106, 0.8971], ["O", 0.9268, 0.637, 0.2901], ["Ti", 0.5053, 0.0137, 0.7697]]}, "structure_after_r2scan": {"lattice_angstrom": [[11.827, 0.091, 0.45], [0.091, 11.574, 0.002], [0.45, 0.002, 11.522]], "sites_fractional": [["O", 0.2519, 0.4128, 0.2649], ["O", 0.0335, 0.0816, 0.434], ["O", 0.4781, 0.3811, 0.8701], ["O", 0.0274, 0.5345, 0.4634], ["Ti", 0.1599, 0.0402, 0.7348], ["O", 0.3524, 0.0522, 0.755], ["O", 0.3702, 0.9928, 0.4355], ["Ti", 0.9737, 0.032, 0.2936], ["Ti", 0.8095, 0.4814, 0.934], ["Ti", 0.9726, 0.7698, 0.2001], ["O", 0.827, 0.6347, 0.953], ["Ho", 0.2185, 0.3348, 0.599], ["Ti", 0.2097, 0.0606, 0.4369], ["O", 0.5903, 0.4489, 0.499], ["Ti", 0.9344, 0.2083, 0.4802], ["O", 0.022, 0.4206, 0.2105], ["Ti", 0.9496, 0.4825, 0.3327], ["Ti", 0.7788, 0.1496, 0.972], ["Ti", 0.0935, 0.4886, 0.8549], ["Ti", 0.1378, 0.6554, 0.5163], ["O", 0.6939, 0.4484, 0.8446], ["O", 0.5628, 0.8469, 0.2358], ["O", 0.8344, 0.3565, 0.6497], ["O", 0.773, 0.0047, 0.9391], ["Ti", 0.1825, 0.0675, 0.1264], ["Ti", 0.7285, 0.196, 0.6347], ["O", 0.6303, 0.6391, 0.3063], ["O", 0.816, 0.0143, 0.2972], ["O", 0.4587, 0.5388, 0.3231], ["O", 0.2247, 0.9064, 0.083], ["O", 0.8777, 0.1324, 0.6237], ["Ho", 0.3389, 0.2305, 0.8606], ["O", 0.9118, 0.3683, 0.4423], ["O", 0.7875, 0.8689, 0.6087], ["O", 0.9464, 0.8134, 0.0477], ["O", 0.1095, 0.7023, 0.1686], ["Ti", 0.9584, 0.4384, 0.5878], ["Ti", 0.3288, 0.4668, 0.3774], ["O", 0.2091, 0.0477, 0.2747], ["O", 0.7772, 0.5004, 0.3385], ["O", 0.6375, 0.2548, 0.0009], ["O", 0.2724, 0.0869, 0.978], ["O", 0.4489, 0.7534, 0.4433], ["O", 0.793, 0.7986, 0.2608], ["O", 0.2378, 0.514, 0.5048], ["Ti", 0.5085, 0.7512, 0.8153], ["O", 0.3792, 0.7376, 0.7303], ["O", 0.936, 0.4261, 0.8638], ["O", 0.1543, 0.2343, 0.1298], ["O", 0.6527, 0.3167, 0.2924], ["O", 0.2321, 0.1985, 0.4708], ["O", 0.7539, 0.686, 0.5111], ["Ti", 0.6123, 0.4749, 0.3429], ["Ti", 0.2902, 0.9286, 0.9339], ["O", 0.0695, 0.649, 0.88], ["O", 0.8697, 0.5725, 0.6571], ["Ti", 0.2122, 0.3856, 0.112], ["O", 0.9257, 0.1962, 0.9543], ["O", 0.3797, 0.3137, 0.6796], ["O", 0.5169, 0.1562, 0.8401], ["O", 0.3686, 0.7202, 0.1967], ["Ho", 0.4465, 0.4988, 0.0172], ["Ti", 0.5122, 0.0204, 0.4652], ["O", 0.496, 0.9269, 0.609], ["Ho", 0.8244, 0.9816, 0.7546], ["O", 0.3376, 0.3353, 0.0351], ["O", 0.6191, 0.8724, 0.7658], ["O", 0.1724, 0.2055, 0.7572], ["O", 0.7642, 0.2036, 0.812], ["O", 0.3915, 0.3483, 0.4535], ["O", 0.0775, 0.4401, 0.6967], ["O", 0.6604, 0.0662, 0.6768], ["O", 0.0372, 0.2797, 0.5727], ["O", 0.7575, 0.2005, 0.4703], ["Ti", 0.7731, 0.6666, 0.3533], ["Ti", 0.2391, 0.6863, 0.8019], ["Ti", 0.7439, 0.1658, 0.3111], ["Ti", 0.6802, 0.9131, 0.2954], ["O", 0.2191, 0.7469, 0.4324], ["O", 0.2726, 0.5529, 0.0745], ["Ho", 0.9649, 0.2393, 0.7673], ["Ti", 0.4827, 0.7181, 0.2989], ["O", 0.6366, 0.8927, 0.4479], ["Ho", 0.3232, 0.8318, 0.5662], ["O", 0.0089, 0.0466, 0.764], ["Ti", 0.8778, 0.7315, 0.6226], ["O", 0.0236, 0.0632, 0.1411], ["O", 0.6016, 0.6802, 0.6817], ["O", 0.1185, 0.3986, 0.9753], ["Ho", 0.9693, 0.2609, 0.1223], ["Ti", 0.49, 0.3129, 0.5657], ["O", 0.1885, 0.9071, 0.8239], ["Ti", 0.6009, 0.2957, 0.8474], ["O", 0.9992, 0.75, 0.5368], ["O", 0.5166, 0.6476, 0.9222], ["O", 0.611, 0.0707, 0.325], ["O", 0.581, 0.4585, 0.1336], ["O", 0.184, 0.7127, 0.6561], ["O", 0.1904, 0.9817, 0.5862], ["O", 0.246, 0.5319, 0.81], ["Ti", 0.6769, 0.3382, 0.1289], ["O", 0.9002, 0.8006, 0.7774], ["O", 0.5168, 0.1619, 0.5321], ["O", 0.9122, 0.1999, 0.3069], ["Ti", 0.6403, 0.8219, 0.605], ["Ti", 0.9372, 0.7359, 0.9156], ["Ho", 0.6942, 0.503, 0.6544], ["O", 0.2837, 0.747, 0.9438], ["O", 0.7734, 0.1866, 0.1441], ["O", 0.8119, 0.4039, 0.0762], ["Ti", 0.2527, 0.7095, 0.1045], ["O", 0.0089, 0.8803, 0.2973], ["O", 0.6154, 0.3179, 0.675], ["O", 0.4472, 0.9037, 0.8865], ["O", 0.9268, 0.6404, 0.2914], ["Ti", 0.5012, 0.0118, 0.7646]]}, "run_times": ["r²SCAN and HSE06 on the channel's crystal in our DFT code (8 atoms): 26 s on 16 vCPUs (Intel Xeon).", "melt and quench of the insulator on the channel with PET-MAD, 10 runs (220 atoms): 567 to 1,197 s each on 16 vCPUs (AMD EPYC, Intel Xeon).", "r²SCAN relaxation of the stack in our DFT code, 10 runs (220 atoms): 163 to 429 s each on 16 vCPUs (AMD EPYC, Intel Xeon).", "melt, quench and vibrations of the glass with PET-MAD, on its energy's gradient, 6 runs (116 atoms): 4,162 to 4,635 s each on 4 vCPUs (AMD EPYC).", "r²SCAN relaxation of the glass in our DFT code, 6 runs (116 atoms): 230 to 668 s each on 16 vCPUs (AMD EPYC, Intel Xeon).", "levels of the glass in our DFT code, once with HSE06 and twice with dielectric-dependent PBE0, 6 runs (116 atoms): 503 to 1,010 s each on 16 vCPUs (AMD EPYC, Intel Xeon)."]}